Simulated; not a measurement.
{"formula": "Rb2PbZnI6", "space_group": "R3", "property": "electric field gradients and quadrupole couplings", "method": {"name": "r²SCAN+rVV10", "program": "dft", "known_error": "In our tests on 74 crystals, 83 quadrupole couplings of various elements lay typically 10% from the measured ones, and within 25% four times in five, though small ones can be far off."}, "notes": ["The gradients are for atoms at rest. Vzz is the tensor's principal value of largest size. A coupling is the size of eQVzz/h, for the isotope's tabulated quadrupole moment Q (Stone, IAEA, INDC(NDS)-0833, 2021). A site's number counts its element's sites in the structure's order.", "Spin–orbit coupling is left out, which can move the gradients at and beside Pb and I. In our tests it moved some heavy elements' by next to nothing, and Bi's in Bi₂Se₃ by over half.", "We haven't compared a gradient at Pb with measurement, so the known error doesn't cover it.", "The remaining notes are on the crystal's structure and ground state.", "Without spin–orbit coupling, the gap in r²SCAN+rVV10 of a halide of Tl or Pb is typically about 10% too narrow.", "With spin–orbit coupling a gap in r²SCAN+rVV10 is usually too narrow, so it needn't be nearer the real one than the gap without."], "caution": "The crystal's structure or ground state is in some doubt; see the notes after the results.", "values": {"sites": {"Rb1": {"Vzz_1e21_V_per_m2": 0.039, "asymmetry": 0.0, "isotope": "87Rb", "quadrupole_coupling_size_MHz": 0.126, "highest_NQR_line_MHz": 0.063}, "Rb2": {"Vzz_1e21_V_per_m2": 3.35, "asymmetry": 0.0, "isotope": "87Rb", "quadrupole_coupling_size_MHz": 10.8, "highest_NQR_line_MHz": 5.41}, "Pb": {"Vzz_1e21_V_per_m2": 0.6, "asymmetry": 0.0}, "Zn": {"Vzz_1e21_V_per_m2": 11.4, "asymmetry": 0.0, "isotope": "67Zn", "quadrupole_coupling_size_MHz": 33.7, "highest_NQR_line_MHz": 10.1}, "I1": {"Vzz_1e21_V_per_m2": 29.4, "asymmetry": 0.03, "Vzz_axis": "towards a neighbouring Pb", "isotope": "127I", "quadrupole_coupling_size_MHz": 489, "highest_NQR_line_MHz": 147}, "I2": {"Vzz_1e21_V_per_m2": 42.8, "asymmetry": 0.1, "Vzz_axis": "towards a neighbouring Zn", "isotope": "127I", "quadrupole_coupling_size_MHz": 712, "highest_NQR_line_MHz": 213}}}, "structure": {"cell": {"a": 8.474, "c": 21.823}, "sites": [["Rb", "3a", 0, 0, 0], ["Rb", "3a", 0, 0, 0.4858], ["Pb", "3a", 0, 0, 0.7272], ["Zn", "3a", 0, 0, 0.2674], ["I", "9b", -0.0123, 0.5735, 0.4614], ["I", "9b", 0.0041, 0.4204, 0.9511]], "relaxed_in": "r²SCAN+rVV10", "starting_structure": "a calculated one from the Alexandria database"}, "ground_state": {"method": "r²SCAN+rVV10", "program": "dft", "energy_above_hull_meV_per_atom": 94, "magnetic_order": "none"}, "notes_on_the_results": {"notes": ["By Löwdin's projections, I1's p orbital along the axis of Vzz holds 1.65 electrons, and the two across it 1.92 each on average; I2's p orbital along the axis of Vzz holds 1.68 electrons, and the two across it 1.93 each on average. These counts move charge from anions to cations, so they compare only between sites with like neighbours, and to about 0.03 electron. In our tests such counts followed large changes of a gradient, but not always those of about 10%.", "The remaining notes are on the crystal's structure and ground state.", "The crystal's relaxation moved far from the starting structure."]}, "run_times": {"this_property": ["r²SCAN+rVV10 single point with electric field gradients (10 atoms, 98 k-points): 35 s on 4 vCPUs (Intel Xeon).", "r²SCAN+rVV10 single point (10 atoms, 98 k-points): 71 s on 4 vCPUs (Intel Xeon).", "Together these used 7.1 vCPU-minutes."]}}